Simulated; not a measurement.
{"formula": "Sr2La2Cr3MoO12", "space_group": "C2/m", "property": "effective masses", "method": {"name": "r²SCAN+U without spin–orbit coupling or phonons, as the bare bands' conductivity masses, averaged over each edge's carriers at 300 K", "program": "The DFT code and BoltzTraP2 26.3.1"}, "notes": ["A carrier's mass is the harmonic mean over directions.", "The distance to the next band is the least at one k-point, among the states within 0.1 eV of the edge.", "A density-of-states mass is that of one band with both spins which would hold as many carriers.", "The moments are held in their order, which a real crystal may have lost at 300 K. Another order, even of nearly the same energy, can halve or double a heavy mass.", "Values are capped at 50 mₑ. A heavier mass is only rough, and the interpolation's noise can make it far too light.", "These masses can depend strongly on the U, and with the same U two codes differed by a quarter in one of our tests. Real carriers in such a crystal may hop as small polarons, which are left out.", "Coordinates of k are in the reciprocal axes of the conventional cell.", "The remaining notes are on the crystal's structure and ground state.", "The gap in r²SCAN+U may be too narrow, but a U on Mo or W can also open a gap in a crystal that is really a metal.", "r²SCAN+U can choose the wrong magnetic order, or give one to a crystal that really has none."], "caution": "Some of these results are doubtful; see the notes after them.", "structure": {"cell": {"a": 9.51, "b": 5.531, "c": 9.539, "beta": 108.16}, "sites": [["Sr", "4i", 0.1213, 0, 0.3649], ["La", "4i", 0.3765, 0, 0.1199], ["Cr", "2a", 0, 0, 0], ["Cr", "4i", 0.2516, 0, 0.7529], ["Mo", "2d", 0, 0.5, 0.5], ["O", "4i", 0.1584, 0, 0.9074], ["O", "4i", 0.352, 0, 0.5952], ["O", "8j", 0.1059, 0.2566, 0.1371], ["O", "8j", 0.1128, 0.2545, 0.6454]], "relaxed_in": "r²SCAN+U (U = 1 eV on Cr and 2.7 eV on Mo)", "starting_structure": "a calculated one from the Materials Project"}, "values": {"electron_mass_mₑ": 2.9, "electron_masses_by_direction_mₑ": {"along a": 1.3, "along b": 4.1, "normal to the ab plane": 29}, "electron_density_of_states_mass_mₑ": 3.3, "effective_density_of_conduction_states_at_300_K_per_cm3": 1.5e+20, "conduction_bottom_at": "Γ", "distance_to_the_next_conduction_band_of_its_spin_eV": 0.05, "distance_to_the_conduction_bottom_of_the_other_spin_eV": 0.7, "hole_mass_mₑ": 3.4, "hole_masses_by_direction_mₑ": {"along b": 1.3, "at 3° from [101]": 11, "at 4° from [10−1]": "over 50"}, "hole_density_of_states_mass_mₑ": 5.7, "effective_density_of_valence_states_at_300_K_per_cm3": 3.4e+20, "valence_top_at": "zone-boundary point k = (0.5, 0.5, −0.5)", "distance_to_the_next_valence_band_of_its_spin_eV": 0.38, "distance_to_the_valence_top_of_the_other_spin_eV": 0.46}, "ground_state": {"method": "r²SCAN+U", "program": "dft", "energy_above_hull_meV_per_atom": 6, "magnetic_order": "ferrimagnetic"}, "notes_on_the_results": {"notes": ["Holes, whose edge lies at the zone-boundary point k = (0.5, 0.5, −0.5): 1.26 mₑ along b, 11.1 at 3° from [101] and 220 at 4° from [10−1], with a harmonic mean of 3.38. Their density-of-states mass, that of one band with both spins which would hold as many carriers as all their valleys do, is 5.72 mₑ. At the edge's own wavevector, the next band of its spin lies 0.52 eV lower. Among the states within 0.1 eV of the edge, that vertical distance falls to about 0.38 eV. The other spin's edge lies about 0.46 eV lower.", "HSE06 puts the valence top at zone-boundary point k = (0.5, 0.5, 0), so the holes' masses may differ from these."], "on_the_method": {"known_error": "We have no test on magnets or on bands as narrow as its holes', whose masses depend strongly on the functional and the U, and whose real carriers often hop as small polarons."}}, "run_times": {"this_property": ["r²SCAN+U single point with band energies, 5 runs (20 atoms, 192 k-points, spin-polarised): from 31 s (bands at 78 k-points) to 67 s (bands at 320 k-points) on 16 vCPUs (AMD EPYC), summing to 4.1 min.", "BoltzTraP2, band interpolation and Boltzmann transport (20 atoms, 6 bands, 599 irreducible k-points): 7 s on 4 vCPUs (AMD EPYC).", "Together these used 67 vCPU-minutes."]}}